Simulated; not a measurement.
{"material": "amorphous Si₇₄Ba₁₅B₁₁ oxide", "nominal_atomic_percent": {"B": 3.94, "Ba": 5.37, "O": 64.22, "Si": 26.48}, "how_its_cells_were_made": "The learned potential PET-MAD-S 1.6 cooled 6 melts of about 100 atoms (starting temperature 4300 to 4500 K) at 120 K/ps, with its pressure corrected to DFT's, to 45% of their starting temperature, and then to 300 K in a few ps. VASP, in r²SCAN+rVV10 without spin, then relaxed each glass's atoms and volume at 0 K. Springs kept the hot anions from pairing. So fast a quench leaves more disorder than a real glass has, and the composition may really crystallise or unmix.", "cell": "Number 4 of 6. One cell's values scatter about the glass's.", "atoms_in_the_cell": {"B": 4, "Ba": 5, "O": 65, "Si": 27}, "structure": {"method": "A learned potential's quench, last relaxed in r²SCAN+rVV10 by our DFT code.", "cubic_cell_side_angstrom": 11.736, "positions_angstrom": {"B": [[6.46, 2.7, 4.5], [6.33, 1.33, 0.14], [2.24, 1.1, 10.44], [11.45, 9.56, 5.29]], "Ba": [[2.39, 10.39, 3.52], [10.79, 6.91, 3.96], [5.72, 10.69, 5.8], [6.07, 4.46, 1.58], [10.21, 10.2, 1.47]], "O": [[6.11, 0.28, 1.06], [10.76, 1.13, 6.71], [1.87, 1.93, 5.22], [11.57, 9.44, 3.94], [9.36, 1.8, 4.65], [6.59, 4.07, 4.59], [7.8, 7.52, 8.53], [7.55, 2.11, 0.46], [9.19, 1.04, 2.17], [2.99, 7.36, 4.29], [4.77, 8.03, 11.72], [6.29, 1.44, 7.78], [8.83, 5.18, 0.67], [10.7, 3.64, 8.86], [6.51, 9.47, 1.42], [7.25, 5.95, 6.41], [7.04, 8.88, 10.63], [2.37, 9.12, 11.2], [11.17, 6.24, 8.63], [5.6, 3.1, 9.54], [6.47, 0.86, 10.47], [8.43, 5.01, 8.56], [4.96, 5.96, 5.2], [5.25, 10.84, 3.36], [11.61, 9.76, 10.73], [1.01, 3.4, 3.27], [3.55, 1.35, 10.09], [5.17, 2.34, 0.23], [9.51, 7.56, 1.8], [4.13, 5.73, 2.36], [1.79, 11.57, 10.48], [0.78, 4.71, 10.4], [9.13, 7.33, 10.88], [9.07, 3.63, 2.73], [9.32, 9.49, 9.41], [3.39, 3.91, 10.67], [4.65, 8.53, 6.0], [1.33, 4.61, 7.89], [5.73, 1.95, 5.37], [1.48, 5.99, 2.69], [1.52, 0.67, 7.47], [9.48, 0.17, 11.48], [5.56, 3.99, 6.97], [3.05, 6.49, 6.82], [10.03, 2.79, 0.41], [10.82, 8.58, 6.0], [8.26, 2.49, 9.24], [0.5, 6.6, 6.34], [1.0, 10.64, 1.19], [11.34, 3.39, 5.46], [7.07, 2.08, 3.44], [11.17, 4.85, 1.76], [11.55, 8.57, 8.35], [1.42, 2.15, 10.78], [3.36, 11.56, 5.68], [9.1, 3.17, 6.83], [1.93, 4.61, 5.37], [9.62, 6.73, 6.8], [1.82, 3.98, 0.92], [7.08, 6.99, 0.74], [0.26, 10.69, 5.92], [3.74, 2.05, 7.11], [4.04, 10.29, 1.13], [11.18, 11.13, 8.5], [2.86, 8.06, 1.84]], "Si": [[0.08, 11.72, 7.17], [8.69, 2.12, 3.24], [6.33, 8.37, 0.26], [3.5, 8.86, 0.57], [10.93, 9.73, 9.26], [1.13, 3.31, 4.87], [10.17, 2.37, 5.93], [9.05, 1.44, 0.51], [1.27, 10.34, 11.39], [6.07, 5.03, 5.84], [2.99, 6.71, 2.78], [0.99, 4.55, 2.14], [4.42, 2.65, 10.56], [6.74, 1.93, 9.3], [9.14, 3.57, 8.42], [1.73, 5.59, 6.66], [8.29, 6.29, 7.59], [3.95, 7.18, 5.62], [0.09, 4.83, 8.94], [1.83, 3.7, 11.07], [2.66, 1.05, 6.37], [5.51, 10.75, 1.8], [8.73, 6.82, 0.64], [8.33, 8.3, 9.84], [5.29, 2.39, 6.9], [11.1, 7.38, 7.3], [9.81, 4.08, 1.33]]}}, "density": {"method": "The volume that VASP's r²SCAN+rVV10 gave after the learned potential's quench.", "known_error": "It was 4% from the measured density (root mean square) in 45 oxide glasses and dense films.", "g_per_cm3": 2.6}, "thermal_conductivity": {"method": "Calculated by the harmonic theory of Allen and Feldman, in r²SCAN+rVV10 without spin, by our plane-wave PAW DFT code. That relaxed the cell's atoms again at its volume, to 0.003 eV/Å, and found its force constants by perturbation theory, at 500 eV and Γ. They were interpolated to 4×4×4 wavevectors, with the long-ranged forces of the Born charges. A mode's diffusivity sums its couplings to the others by the heat flux, and we gave that sum's delta function a Gaussian's standard deviation of 1.5 meV, which is four spacings of the lower half of the modes. The modes have Bose–Einstein statistics, and the structure is frozen at every temperature. Anharmonicity, the long free paths of sound waves, any electrons' heat and a film's interfaces are left out.", "known_error": "It usually reads low, and it failed its check on films. For about 55 bulk oxide glasses at room temperature, it gave a median 0.8 of the measured value, and 0.65 to 1.1 for eight in ten. About a quarter of those were measured as diffusivities, which we multiplied by our own heat capacities. For 19 oxide and nitride films the median was 0.8 too, but that range was 0.5 to 1.6, and it predicted the changes between one laboratory's films no better than assuming none. In–Zn and In–Ga–Zn oxides read 0.45 to 0.75, and no oxide of Hf or Zr could be checked. Other temperatures are nearly unchecked, and the cold values can be much lower still, as Si₃N₄'s was at 100 K.", "at_300_k_w_per_m_k": 0.665, "along_x_y_and_z_at_300_k_w_per_m_k": [0.772, 0.628, 0.597], "by_temperature_w_per_m_k": {"100 K": 0.348, "150 K": 0.469, "200 K": 0.555, "250 K": 0.618, "300 K": 0.665, "400 K": 0.732, "500 K": 0.775, "600 K": 0.803}}, "dielectric_response": {"method": "Perturbation theory in r²SCAN+rVV10 by our DFT code, on a shifted 2×2×2 mesh, with the ions' part from the harmonic modes at Γ. One soft mode can dominate that part in a cell.", "known_error": "These weren't themselves checked against measurements. In 356 oxide cells both constants were a median 2% above those of a method in VASP, whose static constant erred by about 25% against measured oxides. That one was 1.6 to 1.8 times too high for five of nine films with much La or Zr, and only 0.4 to 0.6 of the four highest measured constants, those of Nb₂O₅, SrTa₂O₆, LaLuO₃ and a bismuth borate.", "electronic_dielectric_constant": 2.22, "static_dielectric_constant": 4.95, "mean_born_charges_e": {"B": 2.23, "Ba": 2.51, "O": -1.64, "Si": 3.16}}, "run_times": ["r²SCAN+rVV10 relaxation, perturbation theory with a field and Allen–Feldman sums in our DFT code (101 atoms): 497 s on 16 vCPUs (AMD EPYC)."]}